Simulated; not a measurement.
{"property": "migration barrier of a dopant or an impurity", "host": "Ag", "host_structure": "fcc", "guest": "Pd", "defect": "Pd on a site of Ag, paired with a vacancy of Ag", "definition": "The highest point of the lowest path that was found on which the guest can travel without end in at least one direction, counted from the defect's lowest form (a form is a relaxed local minimum). As for diffusion in equilibrium, the path needn't pass through that form, though a guest that starts there has to get out of it first. Only paths on which the vacancy stays within 4.2 Å of the guest's site count, so the path has any way that the vacancy needs round the guest as well as their exchange. It leaves out the energy to form the vacancy.", "method": "Plane-wave PAW DFT in our DFT code, on the host's r²SCAN lattice, with the supercell fixed and all atoms free. Forms were relaxed from many starts and joined by climbing-image elastic bands, in r²SCAN at 420 eV, in 108 sites with 2×2×2 k-points. In all it took 7 relaxations and 7 bands in r²SCAN. r²SCAN's barrier is from single points on the deciding structures, at 520 eV with 4×4×4 k-points. It has no spin polarisation. There is no zero-point, thermal, spin–orbit or added dispersion term.", "known_errors": "r²SCAN missed 10 measured activation energies of solutes in Cu and Al by 0.23 eV on average (at worst 0.56 too low). No other host was checked. The search can miss a lower form or path. A second one, with other random starts and twice the effort, moved 3 of 97 barriers by over 0.1 eV. VASP, on the same structures, came within 0.02 eV of 18 r²SCAN barriers of closed-shell defects in hosts with a gap, on average, and 0.11 at worst.", "migration_barrier_eV": {"r2SCAN": 1.01}, "r2SCAN_barrier_is_for_travel": "in all three dimensions", "highest_hop_in_which_the_guest_moves": {"top_over_the_lowest_form_eV": {"r2SCAN": 1.01}, "top_over_its_own_lower_end_in_r2SCAN_as_relaxed_eV": 0.82}, "diffusion_by_thermal_vacancies": {"about": "The activation energy is the formation energy, less the binding (positive if they attract), plus the migration barrier, all in r²SCAN.", "r2SCAN_vacancy_formation_eV": 0.86, "r2SCAN_binding_of_the_lowest_pair_eV": 0.0, "r2SCAN_activation_energy_eV": 1.87}, "directions": {"about": "These are r²SCAN's as relaxed, and those by extent count from form A. Directions and planes are in the conventional cell, and stand for their equivalents, which together may span more dimensions than one path does. All but the lowest had a lighter search, and so are upper bounds.", "r2SCAN_barriers_by_extent_of_travel_eV": {"in all three dimensions": 0.91}}, "path": {"about": "Structures and energies here are r²SCAN's as relaxed, before the final single points, and energies count from form A. A letter stands for all of a form's copies by symmetry, and a hop may be taken either way. Up to five of the lowest forms are listed, with those on the path. Other atoms than those named may lie well off their sites.", "forms": {"A": {"r2SCAN_energy_eV": 0.0, "is": "Pd on a site of Ag, with a site of Ag empty 4.1 Å from its own. Nearest to the guest are 12 Ag at 2.87 to 2.89 Å."}, "B": {"r2SCAN_energy_eV": 0.09, "is": "Pd on a site of Ag, with a site of Ag empty 2.9 Å from its own. Nearest to the guest are 11 Ag at 2.85 to 2.88 Å."}}, "hops": [{"hop": 1, "between": ["B", "A"], "largest_moves": "Ag by 2.8 Å", "r2SCAN_energies_along_it_eV": [0.09, 0.2, 0.45, 0.65, 0.54, 0.39, 0.12, 0.0]}, {"hop": 2, "between": ["B", "B"], "largest_moves": "Pd by 2.9 Å", "r2SCAN_energies_along_it_eV": [0.09, 0.23, 0.59, 0.91, 0.87, 0.49, 0.23, 0.09], "is_the_highest": true}], "a_sequence_of_hops_that_repeats": [1, 2, 1], "at_the_highest_saddle": "Nearest to the guest are 4 Ag at 2.67 Å and 4 Ag at 3.07 Å."}, "r2SCAN_as_relaxed_by_sites_in_the_supercell_eV": {"108": 0.91}, "structures": {"about": "The cells are the host's r²SCAN ones. The atoms are those within 4.5 Å of the guest, in Å from it, as r²SCAN relaxed them. The saddle needn't lie beside the lowest form.", "space_group": "Fm-3m (225)", "conventional_cell_ang": [[4.104, 0.0, 0.0], [0.0, 4.104, 0.0], [0.0, 0.0, 4.104]], "supercell_ang": [[0.0, -12.311, 0.0], [-12.311, 0.0, 0.0], [0.0, 0.0, -12.311]], "lowest_form": ["Pd 0.00 0.00 0.00", "Ag 0.00 -2.03 -2.03", "Ag 0.00 -2.03 2.03", "Ag 0.00 2.03 -2.03", "Ag 0.00 2.03 2.03", "Ag -2.05 0.00 -2.01", "Ag -2.05 2.01 0.00", "Ag -2.05 0.00 2.01", "Ag -2.05 -2.01 0.00", "Ag 2.05 0.00 -2.04", "Ag 2.05 0.00 2.04", "Ag 2.05 2.04 0.00", "Ag 2.05 -2.04 0.00", "Ag 0.01 0.00 -4.10", "Ag 0.01 -4.10 0.00", "Ag 0.01 0.00 4.11", "Ag 0.01 4.11 0.00", "Ag 4.13 0.00 0.00"], "highest_saddle": ["Pd 0.00 0.00 0.00", "Ag 1.05 1.05 2.22", "Ag 1.05 1.05 -2.22", "Ag -1.05 -1.05 -2.22", "Ag -1.05 -1.05 2.22", "Ag 0.93 2.92 0.00", "Ag 2.93 0.93 0.00", "Ag -0.93 -2.93 0.00", "Ag -2.93 -0.93 0.00", "Ag -1.02 3.03 2.05", "Ag -1.02 3.03 -2.05", "Ag 3.03 -1.02 2.05", "Ag 3.03 -1.02 -2.05", "Ag -3.03 1.02 2.05", "Ag -3.03 1.02 -2.05", "Ag 1.02 -3.03 2.05", "Ag 1.02 -3.03 -2.05", "Ag -3.03 3.03 0.00", "Ag 3.03 -3.03 0.00", "Ag -1.04 1.04 4.16", "Ag -1.04 1.04 -4.16", "Ag 1.04 -1.04 4.16", "Ag 1.04 -1.04 -4.16"]}, "warnings_in_any_run_including_those_set_aside": {"cutoff_below_recommended": "The cutoff of 420 eV is below the recommended 500 eV."}, "run_times": ["a stretch of the search, which is many r²SCAN relaxations and elastic bands, in our DFT code (107 atoms): 4,993 s on 32 vCPUs (AMD EPYC).", "r²SCAN single point, at the higher cutoff and on the finer mesh, in our DFT code, 4 runs (107 atoms): 445 to 514 s each on 16 vCPUs (AMD EPYC).", "r²SCAN relaxation and single point of a cell without the pair, in our DFT code, 3 runs (107 to 108 atoms): 594 to 624 s each on 16 vCPUs (AMD EPYC)."]}